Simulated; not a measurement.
{"formula": "CrPd5Zn2", "space_group": "Pbam", "property": "relaxed structure and formation energy", "method": {"name": "r²SCAN", "program": "dft", "known_error": "On magnetic metals in our tests, it missed measured formation enthalpies by 0.08 eV per atom and volumes by 2% on average. Its competing phases and elements may have used any of our builds. Put on one zero, their energies agreed within 0.13 meV per atom in nine of ten, but about one magnetic run in fifty ended in another state."}, "notes": ["The hull is built from a list of measured and predicted phases of these elements, in the same method. Most of those were relaxed by a learned potential and then loosely by DFT, which in a few left the potential's cell as it was.", "In our tests the cohesive energies of 22 transition metals missed by 0.4 eV per atom on average, and a compound carries its elements' errors in proportion.", "The states at the Fermi level are averaged over about 0.1 eV.", "A label such as Pd1 counts that element's sites, in the structure's order.", "Our list of phases has no other structure of this formula, so none was compared.", "r²SCAN puts the magnetic metals Cr, Fe and Co too low in energy beside many of their compounds, so one that has been made can seem unstable, most of all where that element is among its competing phases. In our tests, the formation energies of CoSb, Co₂P, Zr₂Co, HfCo₂, FeGe, FeSi and Cr₃Si lay about 0.1 to 0.2 eV per atom above measured ones, but those of Pt's alloys with Cr or Fe (CrPt₃, FePt, FePt₃ and Fe₃Pt) lay about as far below.", "r²SCAN can give a metal moments that are too large, or that the real one lacks, and can choose the wrong order."], "values": {"formation_energy_eV_per_atom": -0.343, "energy_above_hull_meV_per_atom": 54, "cohesive_energy_eV_per_atom": 3.71, "band_gap_eV": 0.0, "states_at_fermi_level_per_eV_per_atom": 0.46, "unenhanced_sommerfeld_coefficient_mJ_per_K2_per_mol_of_atoms": 1.08, "density_g_per_cm3": 10.23, "volume_Å3_per_atom": 14.5, "magnetic_order": "antiferromagnetic", "kind_of_order_is_decided_in_this_method": true, "net_moment_μB_per_formula_unit": 0.0, "dimensions_of_bonding": 3, "is_polar": false, "nearest_neighbours_Å": {"Cr–Pd": 2.52, "Pd–Zn": 2.61}, "neighbours": {"Cr": "8 Pd (2 at 2.52, 4 at 2.62 and 2 at 2.66 Å) and 4 Zn at 3.07 Å", "Pd1": "4 Zn at 2.63 Å, 2 Cr at 2.66 Å and 8 Pd (2 at 2.81, 4 at 3.03 and 2 at 3.06 Å)", "Pd2": "1 Cr at 2.52 Å, 4 Zn (2 at 2.62 and 2 at 3.05 Å) and 8 Pd at 2.68 to 3.06 Å", "Pd3": "4 Zn at 2.61 to 2.69 Å, 2 Cr at 2.62 Å and 7 Pd at 2.78 to 3.03 Å", "Zn": "10 Pd (8 at 2.61 to 2.69 and 2 at 3.05 Å) and 2 Cr at 3.07 Å"}, "shortest_distances_of_other_pairs_Å": {"Zn–Zn": 3.08}, "lowest_mixture_of_other_formulas": [{"formula": "Pd2Zn", "space_group": "Pnma", "share_of_atoms": 0.75, "formation_energy_eV_per_atom": -0.48, "structure_is_from": "the Materials Project"}, {"formula": "CrPd", "space_group": "P4/mmm", "share_of_atoms": 0.25, "formation_energy_eV_per_atom": -0.149, "structure_is_by_analogy": true}], "energy_above_that_mixture_meV_per_atom": 54}, "structure": {"cell": {"a": 5.328, "b": 10.197, "c": 4.27}, "sites": [["Cr", "2a", 0, 0, 0], ["Pd", "2c", 0, 0.5, 0], ["Pd", "4g", 0.1451, 0.2354, 0], ["Pd", "4h", 0.1683, 0.8807, 0.5], ["Zn", "4h", 0.1633, 0.6249, 0.5]], "relaxed_in": "r²SCAN", "before_relaxation": {"source": "a calculated one from the Alexandria database", "space_group": "Pbam", "cell": {"a": 5.377, "b": 10.239, "c": 4.33}, "sites": [["Cr", "2a", 0, 0, 0], ["Pd", "2c", 0, 0.5, 0], ["Pd", "4g", 0.1496, 0.2364, 0], ["Pd", "4h", 0.1628, 0.8823, 0.5], ["Zn", "4h", 0.1584, 0.6259, 0.5]]}}, "notes_on_the_results": {"notes": ["DFT reaches this structure both by itself and after a learned potential has taken the relaxation's first steps. No distortion of lower symmetry was looked for, except any that an order of spins or orbitals brings, so the crystal may be unstable against one.", "The formation energy is relative to antiferromagnetic bcc Cr, fcc Pd (ferromagnetic in r²SCAN, unlike the real metal; the moments lower that metal by about 10 meV per Pd atom) and hcp Zn."]}, "run_times": {"relaxation_and_ground_state": ["The learned potential PET-OMat, first guess at the structure, which DFT may not use (16 atoms): 11 s on 4 vCPUs (AMD EPYC).", "r²SCAN single point, 2 runs (16 atoms, 48 k-points, spin-polarised): 29 s each on 4 vCPUs (Intel Xeon).", "r²SCAN single point, 14 runs (spin-polarised): from 14 s (16 atoms, 192 k-points, light settings) to 2.5 min (32 atoms, 192 k-points) on 16 vCPUs, summing to 11 min.", "r²SCAN relaxation, 4 runs (spin-polarised): from 22 s (16 atoms, 60 k-points, 4 steps) to 3.3 min (32 atoms, 105 k-points, 5 steps) on 16 vCPUs, summing to 6.2 min.", "r²SCAN single point with band energies (32 atoms, 192 k-points, bands at 107 k-points, spin-polarised): 4.1 min on 16 vCPUs (Intel Xeon).", "Together these used 5.9 vCPU-hours."]}}